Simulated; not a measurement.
{"formula": "PtGe", "space_group": "Pnma", "property": "relaxed structure and ground state", "method": {"name": "optB88-vdW", "program": "VASP 6.6.1", "in_general": "The crystal is relaxed with density functional theory in VASP, a plane-wave PAW code, using optB88-vdW, a nonlocal van der Waals functional, with spin. DFT starts from a learned potential's guess (PET-MAD or PET-OMat) where that lies near the starting structure, and from the starting structure too where the guess goes far. A few collinear magnetic orders are tried wherever a moment survives, and the relaxation keeps the starting symmetry unless such an order lowers it. All this is at 0 K, for perfectly ordered crystals, without zero-point energy, spin–orbit coupling or a Hubbard U. VASP gives the energies, forces and stresses, and our own optimiser moves the atoms and the cell, with the stress corrected for the finite cutoff."}, "values": {"volume_Å3_per_atom": 16.99, "density_g_per_cm3": 13.08, "formation_energy_eV_per_atom": -0.436, "band_gap_eV": 0.0, "magnetic_order": "none"}, "structure": {"cell": {"a": 5.872, "b": 3.749, "c": 6.173}, "sites": [["Pt", "4c", 0.0018, 0.25, 0.1943], ["Ge", "4c", 0.3111, 0.25, 0.912]], "relaxed_in": "optB88-vdW", "starting_structure": "a measured one from the Crystallography Open Database", "before_relaxation": {"space_group": "Pnma", "cell": {"a": 5.719, "b": 3.697, "c": 6.084}, "sites": [["Pt", "4c", 0.0005, 0.25, 0.1908], ["Ge", "4c", 0.315, 0.25, 0.91]]}}, "measured": ["Measured at an unlisted temperature: a = 5.719 Å, b = 3.697 Å and c = 6.084 Å (Graeber et al., Acta Crystallographica B 29, 1991, 1973; COD 2107071). The relaxed volume is 5.6% larger. In the measured cell, the relaxed fractional coordinates put every atom within 0.03 Å of its measured place."], "notes_on_the_results": {"notes": ["Relaxed PtGe: space group Pnma, 8 atoms in the primitive cell, 16.99 Å³ per atom, 13.08 g/cm³", "Neighbours: Pt has 6 Ge at 2.52 to 2.71 Å and 4 Pt (2 at 3.02 and 2 at 3.04 Å). Ge has 6 Pt at 2.52 to 2.71 Å. The shortest Ge–Ge distance is 3.10 Å.", "Formation energy: −0.436 eV per atom, from fcc Pt (space group Fm-3m) and Ge (space group Fd-3m).", "Magnetism: no moments. No lower state came from starting with parallel spins.", "Band gap (optB88-vdW): none, so it is a metal. Its electrons could fill whole bands, but these overlap the next by at least 1.36 eV. The density of states at the Fermi level, averaged over about 0.1 eV, is 0.27 per eV per atom."]}, "run_times": {"this_calculation": ["VASP, optB88-vdW single point, 4 runs (8 atoms): from 45 s (54 k-points, spin-polarised, light settings) to 2.1 min (320 k-points) on 16 vCPUs, summing to 5.1 min.", "The learned potential PET-OMat, finite-difference Hessian to precondition DFT's relaxation, 2 runs (8 atoms): 9 to 10 s each on 4 vCPUs (AMD EPYC).", "VASP, optB88-vdW relaxation, 2 runs (8 atoms): 2.9 min (144 k-points, 5 steps) and 7.2 min (320 k-points, 4 steps) on 16 vCPUs.", "VASP, optB88-vdW single point with band energies (8 atoms, 320 k-points, bands at 174 k-points): 2.4 min on 16 vCPUs (Intel Xeon).", "Together these used 4.7 vCPU-hours."]}}